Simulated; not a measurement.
{"series": "Guests put into the same voids of amorphous Ru₅₀Ta₅₀, in which only the guest changes", "guest": "Sb", "host": "amorphous Ru₅₀Ta₅₀", "what": "One extra Sb atom, put in turn into each cell's roomiest void and the roomiest that lies 4.5 Å or more from that, and the lowest way that was found out of the place in which it comes to rest. That can be the site of a host atom, which it has pushed away. These are single hops, often uphill or with neighbours moving too, and not a path across the film.", "method": "Plane-wave PAW DFT in our DFT code, in neutral cells at the host's own lattice, with a Gaussian smearing of 0.1 eV and no vibrational terms. r²SCAN relaxed the atoms to about 0.025 eV/Å, and ran climbing-image elastic bands to 0.06, at the one k-point (¼, ¼, ¼) and without the program's default test that a top has only one unstable direction. Its energies are single points with a search for lower electronic states, on a shifted 2×2×2 mesh, with a smooth cutoff centred on 510 eV, and are extrapolated to no smearing. PBEsol and RPBE have the same structures, scaled to the host's volume in that functional, with no relaxation or search of their own, so a very low barrier can come out negative. They start from r²SCAN's state, or for a foreign guest from V to Ni afresh, with a moment on it.", "search": "The learned potential PET-MAD-S 1.6 let the guest fall, up to six times, to any lower state that it found within 2 Å or behind a barrier under 0.3 eV. It then pulled it in up to 16 directions until it rested in a well 2 Å or more away, and relaxed up to six of those paths. r²SCAN ran up to four of the lowest. From r²SCAN's start, another learned potential then made bands to up to 32 points around the guest, and r²SCAN ran up to three of the lowest. Where r²SCAN met a lower start, both searches proposed again from there, for up to six rounds in all. r²SCAN's lowest band from the last start that moves the guest 1.8 Å or more is given, with any that ends in a well preferred.", "definitions": "The solution energy is the cell's with the guest, less the host's and that of an atom of the guest's element. Where the host relaxed to a lower state once the guest was taken out, that state is the reference (host_settled_by_eV). The barrier is the path's top over its start, and the top over the element is the sum of those two. Any settling of the glass along the path counts in its top and end. An element's reference is its crystal, relaxed in each functional: rhombohedral Sb. A rate is (kT/h) exp(−barrier/kT), with that prefactor assumed, for a guest that is already at the start. It ignores the hop back, and so is no rate of diffusion. Neighbours lie within 0.45 Å of the sum of the two covalent radii. Charges and volumes are Bader's, and are null where the program warned of unstable basins at or beside the guest, and for Be, whose charges proved erratic. Moments are Hirshfeld's, and in a host that is otherwise no magnet a small one on the cell alone may be an artefact. atoms_near lists those within 3.6 Å of the guest, by their x, y and z from it in Å. band is at the one k-point, and gives each image's distance of the guest from its start in Å, and its energy in eV. Of the other bands, an unfinished one was usually stopped as too high, so its top is no saddle, and one to no well ends under 0.05 eV below its top. band's_warnings are the program's own codes. estimated_change_at_a_relaxed_volume_eV comes from the pressures and the bulk modulus, and isn't included in any value.", "lab_check": "This missed its check. In 16 scored cases in glasses of metals alone, the main method's mean barrier was on average 48% from the measured activation energy of diffusion (Hahn et al., 1987; Dörner and Mehrer, 1991; Sharma et al., 1994; Faupel et al., 2003; Rigoni et al., 2024), and too low in all, where our mark was 20%. So these single hops' barriers and rates shouldn't be taken for those of long-range diffusion. Changes between guests in one glass were off by a mean of 0.18 eV, or 65% of their measured size, and 8 of the 8 over 0.3 eV had the right sign. Ag's mean barrier in CuZr was 32% over a doubtful measurement that we had set aside beforehand. No solution energy was checked.", "known_errors": "Sites differ, so in nitrides and carbides a case's mean solution energy has a standard error of about 0.24 eV (34% of its typical size), and its mean barrier one of 0.23 eV (18%). In other hosts those are 0.16 eV (26%) and 0.18 eV (16%). A missed path leaves a barrier too high, and a missed site leaves a solution energy too high and usually its barrier too low. A settling of the glass that no run exposed counts as binding, and leaves a solution energy too low. The later rounds of the search lowered the first round's top by over 0.1 eV in 161 of 791 voids. In 5% of hops the motion across the top is chiefly the host's, so the barrier of the guest's own step may differ. In 15 cases, a search twice as hard from another seed moved 90 solution energies by a mean of 0.24 eV (31% of their mean size): 22 down and 14 up by over 0.1 eV, and at worst by 2.0. It moved 88 barriers by a mean of 0.29 eV (22% of their mean size): 22 down and 24 up by over 0.1 eV, and at worst by 2.5. It moved those 15 cases' mean barriers by a mean of 0.16 eV (12% of their mean size). Going from the one k-point to the mesh moved 1309 barriers of voids and vacancies by a mean of 0.05 eV (5% of their mean size), and a 3×3×3 mesh then moved 16 voids' barriers by a mean of 0.02 eV (1% of their mean size). VASP's r²SCAN, on the same structures, differed from 23 barriers by a mean of 0.005 eV (0.5% of their mean size). The test of a top's order left 13 voids' barriers unchanged, 12 of them in metallic glasses. Three more, in trial cells of nitrides, gave no comparison, as the repeat found a lower start. No larger cell was tried.", "the_host": {"cells": "3 periodic cells with no surface, chosen from four or five for a low energy and no strong Bragg peak, though so small a cell can be partly ordered or demixed. Learned potentials quenched them from the melt (NEP89, under 1 GPa, at about 9 K/ps; PET-MAD-S 1.6 at about 60 and 70 K/ps). The learned PET-MAD-S 1.6 annealed each briefly and kept whichever of 550 or more local disturbances, swaps of unlike atoms among them, lowered it, and r²SCAN relaxed it to about zero stress. Such a glass can still settle further, and a deposited film can be more porous, less pure or crystalline.", "atoms_in_a_cell": {"Ru": 50, "Ta": 50}, "in_r²SCAN_without_spin": {"density_g_cm3": 14.5, "one_cell's_rough_bulk_modulus_GPa": 250, "states_at_the_Fermi_level_per_eV_and_atom": 0.72, "mean_Bader_charges_e": {"Ru": -1.0, "Ta": 1.0}}}, "over_the_voids": {"solution_energy_eV": {"count": 6, "mean": {"r²SCAN": 0.47, "PBEsol": 0.38, "RPBE": 0.54}, "r²SCAN's_range": [-0.51, 1.05], "r²SCAN's_standard_error": 0.23, "methods'_agreement_beyond_0.05_eV": {"on_each_member's_sign": {"agree": 6, "disagree": 0}, "on_each_pair's_order": {"agree": 14, "disagree": 0, "too_close_to_tell": 1}}}, "barrier_eV": {"count": 6, "mean": {"r²SCAN": 1.67, "PBEsol": 1.58, "RPBE": 1.5}, "r²SCAN's_range": [0.87, 2.84], "r²SCAN's_standard_error": 0.31, "methods'_agreement_beyond_0.05_eV": {"on_each_member's_sign": {"agree": 6, "disagree": 0}, "on_each_pair's_order": {"agree": 15, "disagree": 0}}}, "top_over_the_element_eV": {"count": 6, "mean": {"r²SCAN": 2.14, "PBEsol": 1.96, "RPBE": 2.04}, "r²SCAN's_range": [1.71, 3.2], "r²SCAN's_standard_error": 0.23, "methods'_agreement_beyond_0.05_eV": {"on_each_member's_sign": {"agree": 6, "disagree": 0}, "on_each_pair's_order": {"agree": 12, "disagree": 1, "too_close_to_tell": 2}}}}, "voids": [{"cell": 1, "solution_energy_eV": {"r²SCAN": 0.42, "PBEsol": 0.31, "RPBE": 0.5}, "barrier_eV": {"r²SCAN": 1.75, "PBEsol": 1.64, "RPBE": 1.55}, "top_over_the_element_eV": {"r²SCAN": 2.17, "PBEsol": 1.95, "RPBE": 2.04}, "end_over_start_eV": {"r²SCAN": 0.81, "PBEsol": 0.68, "RPBE": 0.73}, "log10_of_the_hop's_rate_per_s": {"100 °C": {"r²SCAN": -10.7, "PBEsol": -9.2, "RPBE": -8.0, "spread": 2.7}, "400 °C": {"r²SCAN": 0.1, "PBEsol": 0.9, "RPBE": 1.6, "spread": 1.5}}, "in_r²SCAN": {"start's_distance_from_the_void_Å": 1.0, "at_the_start": {"neighbours": {"Ru": {"count": 6, "shortest_Å": 2.6, "mean_Å": 2.76}, "Ta": {"count": 5, "shortest_Å": 2.75, "mean_Å": 2.93}}, "charge_e": -0.21, "volume_Å³": 18.6, "moment_μB": 0.0, "atoms_near": "Ru -2.25 -1.23 0.38; Ru 1.84 -1.79 0.65; Ru -0.64 -1.39 -2.19; Ta 0.05 1.90 -1.98; Ta 0.67 2.50 0.94; Ru -1.18 1.02 2.29; Ru 1.66 0.40 2.27; Ta -0.28 -1.47 2.44; Ta 1.79 -0.51 -2.38; Ru 2.78 1.09 -0.59; Ta -0.41 -3.26 -0.05; Ru -2.68 0.39 -2.00"}, "host_atoms_displaced_over_1_Å_at_the_start": {"Ru": 1, "Ta": 1}, "rise_in_the_cell's_pressure_on_insertion_GPa": 3.33, "estimated_change_at_a_relaxed_volume_eV": {"solution_energy": -0.22, "barrier": -0.13}, "at_the_top": {"neighbours": {"Ru": {"count": 4, "shortest_Å": 2.6, "mean_Å": 2.7}, "Ta": {"count": 6, "shortest_Å": 2.85, "mean_Å": 3.09}}, "charge_e": -0.23, "volume_Å³": 21.4, "moment_μB": 0.0, "atoms_near": "Ru -0.82 -2.24 1.03; Ru -1.25 0.75 -2.29; Ru 0.96 -1.04 -2.33; Ru 0.66 1.30 2.37; Ta 1.24 1.85 -1.77; Ta 1.32 -1.22 2.25; Ta -2.16 2.05 -0.11; Ta -1.67 -0.33 2.64; Ta 1.19 -2.96 -0.48; Ta -3.20 -1.28 0.33; Ta 2.24 2.69 0.74"}, "moving_most_across_the_top": "the guest", "at_the_end": {"neighbours": {"Ru": {"count": 4, "shortest_Å": 2.71, "mean_Å": 2.73}, "Ta": {"count": 7, "shortest_Å": 2.89, "mean_Å": 2.97}}, "charge_e": -0.43, "volume_Å³": 20.5, "moment_μB": 0.0}, "jump_Å": 2.17, "neighbours_left_behind": 5, "other_atoms_that_moved_over_1_Å": ["Ru 2.4", "Ru 1.6", "Ta 1.3", "Ru 1.1"], "band": [[0.0, 0.0], [0.1, 0.22], [0.6, 0.75], [1.0, 1.2], [1.1, 1.46], [1.3, 1.59], [1.6, 1.65], [1.7, 1.61], [1.9, 1.2], [2.1, 0.92], [2.2, 0.84]], "other_bands'_tops_eV": ["2.15", "1.50 (to no well)", "1.81 (unfinished)", "2.61 (unfinished)", "4.68 (unfinished)"], "moved_with_spin": false, "rise_in_the_cell's_pressure_from_start_to_top_GPa": 0.86}}, {"cell": 1, "took_the_site_of_a_host_atom": "Ru", "solution_energy_eV": {"r²SCAN": 0.36, "PBEsol": 0.18, "RPBE": 0.39}, "barrier_eV": {"r²SCAN": 2.84, "PBEsol": 2.82, "RPBE": 2.59}, "top_over_the_element_eV": {"r²SCAN": 3.2, "PBEsol": 3.0, "RPBE": 2.98}, "end_over_start_eV": {"r²SCAN": 2.68, "PBEsol": 2.71, "RPBE": 2.48}, "log10_of_the_hop's_rate_per_s": {"100 °C": {"r²SCAN": -25.4, "PBEsol": -25.2, "RPBE": -22.1, "spread": 3.3}, "400 °C": {"r²SCAN": -8.1, "PBEsol": -8.0, "RPBE": -6.3, "spread": 1.8}}, "in_r²SCAN": {"start's_distance_from_the_void_Å": 1.8, "at_the_start": {"neighbours": {"Ru": {"count": 6, "shortest_Å": 2.75, "mean_Å": 2.95}, "Ta": {"count": 7, "shortest_Å": 2.73, "mean_Å": 3.04}}, "charge_e": -0.38, "volume_Å³": 20.4, "moment_μB": 0.0}, "host_atoms_displaced_over_1_Å_at_the_start": {"Ru": 2}, "rise_in_the_cell's_pressure_on_insertion_GPa": 3.27, "estimated_change_at_a_relaxed_volume_eV": {"solution_energy": -0.21, "barrier": -0.23}, "at_the_top": {"neighbours": {"Ru": {"count": 4, "shortest_Å": 2.47, "mean_Å": 2.6}, "Ta": {"count": 5, "shortest_Å": 2.66, "mean_Å": 2.93}}, "charge_e": -0.28, "volume_Å³": 19.4, "moment_μB": 0.0, "atoms_near": "Ru -1.70 -1.52 -0.92; Ru 1.54 -1.74 1.03; Ru 0.26 2.53 -0.24; Ta 2.57 0.68 0.14; Ta -2.13 1.61 -0.47; Ru -0.82 1.46 2.30; Ta -1.15 -1.64 2.04; Ta 0.62 -2.25 -1.87; Ta 1.16 -0.37 3.20; Ru 1.87 -0.18 -2.87"}, "moving_most_across_the_top": "the guest", "at_the_end": {"neighbours": {"Ru": {"count": 5, "shortest_Å": 2.51, "mean_Å": 2.7}, "Ta": {"count": 6, "shortest_Å": 2.72, "mean_Å": 3.08}}, "charge_e": -0.17, "volume_Å³": 19.1, "moment_μB": 0.0}, "jump_Å": 3.04, "neighbours_left_behind": 8, "other_atoms_that_moved_over_1_Å": ["Ru 1.4", "Ru 1.2", "Ru 1.0"], "band": [[0.0, 0.0], [0.0, 0.2], [0.2, 0.44], [0.6, 0.95], [0.9, 1.38], [1.4, 2.0], [2.0, 2.6], [2.6, 2.83], [2.9, 2.79], [3.0, 2.74], [3.0, 2.6]], "other_bands'_tops_eV": ["3.20", "3.24", "3.24", "3.17 (unfinished)", "3.41 (unfinished)", "4.24 (unfinished)"], "moved_with_spin": false, "rise_in_the_cell's_pressure_from_start_to_top_GPa": 1.44}}, {"cell": 2, "took_the_site_of_a_host_atom": "Ta", "solution_energy_eV": {"r²SCAN": -0.51, "PBEsol": -0.55, "RPBE": -0.32}, "barrier_eV": {"r²SCAN": 2.22, "PBEsol": 2.17, "RPBE": 1.98}, "top_over_the_element_eV": {"r²SCAN": 1.71, "PBEsol": 1.62, "RPBE": 1.65}, "end_over_start_eV": {"r²SCAN": 2.09, "PBEsol": 2.15, "RPBE": 1.93}, "log10_of_the_hop's_rate_per_s": {"100 °C": {"r²SCAN": -17.1, "PBEsol": -16.4, "RPBE": -13.8, "spread": 3.3}, "400 °C": {"r²SCAN": -3.5, "PBEsol": -3.1, "RPBE": -1.6, "spread": 1.9}}, "in_r²SCAN": {"start's_distance_from_the_void_Å": 1.9, "at_the_start": {"neighbours": {"Ru": {"count": 5, "shortest_Å": 2.65, "mean_Å": 2.85}, "Ta": {"count": 7, "shortest_Å": 2.88, "mean_Å": 3.1}}, "charge_e": -0.27, "volume_Å³": 20.6, "moment_μB": 0.0, "atoms_near": "Ru -1.37 0.87 2.10; Ru 2.32 -1.36 0.01; Ru -0.80 1.01 -2.46; Ru 0.79 2.45 1.24; Ta -2.87 -0.16 0.22; Ta 0.83 -0.96 -2.62; Ta 2.45 1.30 -0.94; Ta -0.92 -1.71 2.51; Ta 1.45 0.36 2.89; Ta 0.24 -3.22 -0.38; Ta 0.19 3.02 -1.24; Ru -1.74 -1.72 -2.18; Ru -2.17 -2.72 0.37"}, "host_atoms_displaced_over_1_Å_at_the_start": {"Ru": 1, "Ta": 2}, "rise_in_the_cell's_pressure_on_insertion_GPa": 3.12, "estimated_change_at_a_relaxed_volume_eV": {"solution_energy": -0.21, "barrier": -0.22}, "at_the_top": {"neighbours": {"Ru": {"count": 4, "shortest_Å": 2.48, "mean_Å": 2.73}, "Ta": {"count": 4, "shortest_Å": 2.71, "mean_Å": 2.92}}, "charge_e": -0.29, "volume_Å³": 21.2, "moment_μB": 0.0, "atoms_near": "Ru 1.48 1.99 -0.19; Ru -2.53 0.30 -0.13; Ta -0.36 -2.56 0.82; Ta 2.22 -0.33 1.52; Ta -1.53 -1.09 -2.09; Ru -0.93 2.62 -0.75; Ru 0.27 1.67 2.50; Ta -1.91 2.37 1.59; Ta -2.79 -0.83 2.05; Ru 2.71 -1.96 -1.26; Ta 0.33 -0.94 3.46"}, "moving_most_across_the_top": "the guest", "at_the_end": {"neighbours": {"Ru": {"count": 4, "shortest_Å": 2.49, "mean_Å": 2.65}, "Ta": {"count": 6, "shortest_Å": 2.7, "mean_Å": 2.96}}, "charge_e": -0.39, "volume_Å³": 20.8, "moment_μB": 0.0}, "jump_Å": 2.26, "neighbours_left_behind": 7, "other_atoms_that_moved_over_1_Å": ["Ru 1.9", "Ta 1.3"], "band": [[0.0, 0.0], [0.1, 0.13], [0.1, 0.17], [0.2, 0.23], [0.3, 0.46], [0.6, 1.1], [0.6, 1.38], [0.7, 1.22], [1.0, 1.51], [1.6, 2.01], [2.3, 1.87]], "other_bands'_tops_eV": ["2.80 (unfinished)", "3.79 (unfinished)", "3.95 (unfinished)"], "moved_with_spin": false, "rise_in_the_cell's_pressure_from_start_to_top_GPa": 1.38}}, {"cell": 2, "took_the_site_of_a_host_atom": "Ta", "solution_energy_eV": {"r²SCAN": 0.91, "PBEsol": 0.83, "RPBE": 0.99}, "barrier_eV": {"r²SCAN": 0.87, "PBEsol": 0.85, "RPBE": 0.8}, "top_over_the_element_eV": {"r²SCAN": 1.78, "PBEsol": 1.68, "RPBE": 1.79}, "end_over_start_eV": {"r²SCAN": 0.57, "PBEsol": 0.58, "RPBE": 0.52}, "log10_of_the_hop's_rate_per_s": {"100 °C": {"r²SCAN": 1.2, "PBEsol": 1.4, "RPBE": 2.0, "spread": 0.8}, "400 °C": {"r²SCAN": 6.6, "PBEsol": 6.8, "RPBE": 7.1, "spread": 0.5}}, "in_r²SCAN": {"start's_distance_from_the_void_Å": 1.8, "at_the_start": {"neighbours": {"Ru": {"count": 6, "shortest_Å": 2.6, "mean_Å": 2.72}, "Ta": {"count": 5, "shortest_Å": 2.91, "mean_Å": 3.09}}, "charge_e": -0.05, "volume_Å³": 18.6, "moment_μB": 0.0, "atoms_near": "Ru 1.29 -2.26 0.12; Ru 0.47 -0.55 2.54; Ru -1.71 1.94 -0.60; Ru 1.22 -0.32 -2.39; Ru 2.15 1.41 1.24; Ru -1.64 -2.37 -0.07; Ta -1.70 -0.88 -2.20; Ta 1.24 2.52 -0.86; Ta -0.66 2.14 1.91; Ta -2.21 -0.87 2.03; Ru 3.34 -0.15 -0.77; Ta -0.17 1.67 -3.10"}, "host_atoms_displaced_over_1_Å_at_the_start": {"Ru": 1, "Ta": 1}, "rise_in_the_cell's_pressure_on_insertion_GPa": 3.38, "estimated_change_at_a_relaxed_volume_eV": {"solution_energy": -0.24, "barrier": -0.02}, "at_the_top": {"neighbours": {"Ru": {"count": 5, "shortest_Å": 2.57, "mean_Å": 2.75}, "Ta": {"count": 6, "shortest_Å": 2.75, "mean_Å": 2.91}}, "charge_e": -0.42, "volume_Å³": 18.9, "moment_μB": 0.0}, "moving_most_across_the_top": "Ru, 4.5 Å from the guest", "at_the_end": {"neighbours": {"Ru": {"count": 6, "shortest_Å": 2.62, "mean_Å": 2.79}, "Ta": {"count": 5, "shortest_Å": 2.72, "mean_Å": 2.9}}, "charge_e": -0.34, "volume_Å³": 18.8, "moment_μB": 0.0}, "jump_Å": 2.32, "neighbours_left_behind": 4, "other_atoms_that_moved_over_1_Å": ["Ru 2.1", "Ta 1.8", "Ru 1.7", "Ta 1.6"], "band": [[0.0, 0.0], [0.5, 0.72], [1.0, 0.78], [1.3, 0.88], [1.7, 0.84], [1.9, 0.67], [2.3, 0.6]], "other_bands'_tops_eV": ["1.01", "1.29 (unfinished)", "3.62 (unfinished)", "3.71 (unfinished)"], "moved_with_spin": false, "rise_in_the_cell's_pressure_from_start_to_top_GPa": 0.17}}, {"cell": 3, "took_the_site_of_a_host_atom": "Ta", "solution_energy_eV": {"r²SCAN": 0.57, "PBEsol": 0.56, "RPBE": 0.67}, "barrier_eV": {"r²SCAN": 1.27, "PBEsol": 1.04, "RPBE": 1.1}, "top_over_the_element_eV": {"r²SCAN": 1.85, "PBEsol": 1.6, "RPBE": 1.77}, "end_over_start_eV": {"r²SCAN": 0.51, "PBEsol": 0.28, "RPBE": 0.41}, "log10_of_the_hop's_rate_per_s": {"100 °C": {"r²SCAN": -4.3, "PBEsol": -1.2, "RPBE": -2.0, "spread": 3.1}, "400 °C": {"r²SCAN": 3.6, "PBEsol": 5.3, "RPBE": 4.9, "spread": 1.7}}, "in_r²SCAN": {"start's_distance_from_the_void_Å": 2.0, "at_the_start": {"neighbours": {"Ru": {"count": 5, "shortest_Å": 2.66, "mean_Å": 2.87}, "Ta": {"count": 7, "shortest_Å": 2.72, "mean_Å": 2.95}}, "charge_e": -0.47, "volume_Å³": 19.9, "moment_μB": 0.0, "atoms_near": "Ru 1.18 0.93 -2.19; Ru 0.09 2.14 1.60; Ta 0.43 -2.43 1.13; Ta -2.10 1.12 -1.39; Ru -1.71 -2.14 -0.57; Ta 1.98 -0.13 1.99; Ru -2.48 0.78 1.36; Ta 2.16 2.14 -0.06; Ta 2.80 -0.99 -0.80; Ta 0.42 -1.96 -2.35; Ta -0.64 -0.10 3.07; Ru -0.08 3.08 -1.13"}, "host_atoms_displaced_over_1_Å_at_the_start": {"Ru": 2, "Ta": 2}, "rise_in_the_cell's_pressure_on_insertion_GPa": 3.36, "estimated_change_at_a_relaxed_volume_eV": {"solution_energy": -0.23, "barrier": 0.02}, "at_the_top": {"neighbours": {"Ru": {"count": 5, "shortest_Å": 2.51, "mean_Å": 2.76}, "Ta": {"count": 6, "shortest_Å": 2.63, "mean_Å": 2.89}}, "charge_e": -0.51, "volume_Å³": 19.3, "moment_μB": 0.0, "atoms_near": "Ru -1.14 -0.70 -2.13; Ta 0.53 2.48 0.71; Ru -1.85 0.79 1.82; Ta 0.87 -2.52 -0.63; Ru 2.45 0.14 -1.26; Ru -1.99 1.71 -0.98; Ta -0.16 -1.60 2.37; Ta 2.47 -0.70 1.35; Ta -2.60 -1.32 0.21; Ru 0.90 0.75 2.79; Ta 0.24 1.74 -2.75"}, "moving_most_across_the_top": "Ru, 2.5 Å from the guest", "at_the_end": {"neighbours": {"Ru": {"count": 5, "shortest_Å": 2.61, "mean_Å": 2.82}, "Ta": {"count": 6, "shortest_Å": 2.67, "mean_Å": 2.84}}, "charge_e": -0.58, "volume_Å³": 19.7, "moment_μB": 0.0}, "jump_Å": 2.24, "neighbours_left_behind": 5, "other_atoms_that_moved_over_1_Å": ["Ta 2.4", "Ru 2.3", "Ru 1.8", "Ta 1.7", "Ta 1.5", "Ta 1.3", "Ru 1.1"], "band": [[0.0, 0.0], [0.1, 0.25], [0.2, 0.56], [0.6, 0.68], [1.1, 0.65], [1.6, 0.81], [2.2, 1.06], [2.4, 1.15], [2.4, 1.33], [2.3, 0.84], [2.2, 0.62]], "other_bands'_tops_eV": ["1.82", "2.96", "3.26 (unfinished)", "4.05 (unfinished)", "1.62 (unfinished)"], "moved_with_spin": false, "rise_in_the_cell's_pressure_from_start_to_top_GPa": -0.14}}, {"cell": 3, "solution_energy_eV": {"r²SCAN": 1.05, "PBEsol": 0.96, "RPBE": 1.02}, "end_over_start_eV": {"PBEsol": 0.48, "RPBE": 0.66}, "log10_of_the_hop's_rate_per_s": {"100 °C": {"r²SCAN": -1.6, "PBEsol": -0.3, "RPBE": -0.4, "spread": 1.3}, "400 °C": {"r²SCAN": 5.1, "PBEsol": 5.8, "RPBE": 5.8, "spread": 0.7}}, "in_r²SCAN": {"start's_distance_from_the_void_Å": 0.3, "at_the_start": {"neighbours": {"Ru": {"count": 5, "shortest_Å": 2.53, "mean_Å": 2.71}, "Ta": {"count": 4, "shortest_Å": 2.62, "mean_Å": 2.9}}, "charge_e": -0.18, "volume_Å³": 19.3, "moment_μB": 0.0, "atoms_near": "Ru 1.50 -1.84 0.87; Ru 2.15 0.30 -1.37; Ta -0.61 2.53 0.32; Ru -2.29 -0.25 -1.27; Ru -1.50 0.68 2.17; Ta -1.01 -2.54 -0.40; Ta 2.40 1.43 1.23; Ru 0.19 1.77 -2.55; Ta 0.37 -0.69 3.08; Ta -3.31 -1.12 0.80"}, "host_atoms_displaced_over_1_Å_at_the_start": {}, "rise_in_the_cell's_pressure_on_insertion_GPa": 3.57, "estimated_change_at_a_relaxed_volume_eV": {"solution_energy": -0.26, "barrier": -0.01}, "at_the_top": {"neighbours": {"Ru": {"count": 6, "shortest_Å": 2.53, "mean_Å": 2.75}, "Ta": {"count": 5, "shortest_Å": 2.75, "mean_Å": 2.89}}, "charge_e": -0.29, "volume_Å³": 18.7, "moment_μB": 0.0, "atoms_near": "Ru -0.69 1.40 2.00; Ru 0.70 0.16 -2.46; Ta 1.50 -0.11 2.31; Ta 0.08 -2.34 -1.48; Ru 2.50 -1.22 -0.17; Ta -2.48 -1.30 0.03; Ru 0.26 -2.57 1.10; Ta 0.96 2.52 -0.80; Ru -1.84 2.16 -0.40; Ru -1.89 -0.30 -2.21; Ta -1.04 -1.13 2.96"}, "moving_most_across_the_top": "Ta, 2.8 Å from the guest", "at_the_end": {"neighbours": {"Ru": {"count": 5, "shortest_Å": 2.53, "mean_Å": 2.7}, "Ta": {"count": 6, "shortest_Å": 2.7, "mean_Å": 2.96}}, "charge_e": -0.25, "volume_Å³": 18.6, "moment_μB": 0.0}, "jump_Å": 2.09, "neighbours_left_behind": 4, "other_atoms_that_moved_over_1_Å": ["Ru 2.2", "Ru 2.0", "Ta 1.4", "Ta 1.3"], "band": [[0.0, 0.0], [0.5, 0.27], [0.8, 0.73], [1.2, 1.04], [1.6, 1.05], [2.0, 0.91], [2.1, 0.69]], "other_bands'_tops_eV": ["1.38", "1.48", "1.42 (unfinished)", "1.44 (unfinished)", "1.93 (unfinished)"], "moved_with_spin": false, "rise_in_the_cell's_pressure_from_start_to_top_GPa": 0.06}}], "run_times": ["a search for paths on the learned potential PET-MAD-S 1.6 (101 atoms): 3,707 s on 16 vCPUs (AMD EPYC).", "r²SCAN relaxations and elastic bands in our DFT code, for a guest in a void, 16 runs (101 atoms): 51 to 250 s each on one H100.", "searches for saddles and their ends with a learned potential, and not DFT, 7 runs (101 atoms): 48 to 117 s each on one shared H100.", "searches for lower electronic states, and single points in r²SCAN, PBEsol and RPBE, in our DFT code, 6 runs (101 atoms): 156 to 212 s each on one H100.", "a search for paths on the learned potential PET-MAD-S 1.6, 3 runs (101 atoms): 1,345 to 2,162 s each on 4 vCPUs (AMD EPYC).", "r²SCAN relaxation of an element's crystal in our DFT code (2 atoms): 18 s on 8 vCPUs (AMD EPYC).", "PBEsol relaxation of an element's crystal in our DFT code (2 atoms): 12 s on 8 vCPUs (AMD EPYC).", "RPBE relaxation of an element's crystal in our DFT code (2 atoms): 16 s on 8 vCPUs (AMD EPYC).", "searches for lower electronic states, and single points in r²SCAN, PBEsol and RPBE, in our DFT code, 3 runs (100 atoms): 46 to 56 s each on one H200."]}